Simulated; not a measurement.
{"formula": "Ho5Mg24", "space_group": "I-43m", "property": "relaxed structure and formation energy", "method": {"name": "r²SCAN", "program": "our DFT code", "known_error": "On compounds of trivalent lanthanides with 4f in the core in our tests, it missed measured volumes by 1.5% and five formation enthalpies by 0.1 eV per atom on average. Its competing phases and elements may have used any of our builds. Put on one zero, their energies agreed within 0.13 meV per atom in nine of ten, but about one magnetic run in fifty ended in another state."}, "notes": ["A learned potential took the relaxation's first steps, and DFT finished it. No distortion of lower symmetry was looked for, except any that an order of spins or orbitals brings, so the crystal may be unstable against one.", "The hull is built from a list of measured and predicted phases of these elements, in the same method. Most of those were relaxed by a learned potential and then loosely by DFT, which in a few left the potential's cell as it was.", "The states at the Fermi level are averaged over about 0.1 eV.", "A label such as Ho1 counts that element's sites, in the structure's order.", "The formation energy is relative to hcp Ho (taken without spin, though weak 5d moments would lower that metal by about 20 meV per atom in r²SCAN with 4f frozen) and hcp Mg.", "Our list of phases has no other structure of this formula, so none was compared.", "Ho is calculated as trivalent, with its 4f electrons held in the core, so their moment and levels are left out. Its PAW file is pslibrary's, regenerated with an added f projector that was set by agreement with VASP.", "Holding 4f in the core leaves false steps in formation energy from one lanthanide to the next. The energy above the hull mostly cancels these steps. A frozen 4f shell overstates the lanthanides' contraction."], "values": {"formation_energy_eV_per_atom": -0.053, "energy_above_hull_meV_per_atom": 4, "band_gap_eV": 0.0, "states_at_fermi_level_per_eV_per_atom": 0.61, "unenhanced_sommerfeld_coefficient_mJ_per_K2_per_mol_of_atoms": 1.43, "density_g_per_cm3": 3.32, "volume_Å3_per_atom": 24.27, "magnetic_order_without_4f_moments": "none", "dimensions_of_bonding": 3, "is_polar": false, "nearest_neighbours_Å": {"Mg–Mg": 2.86, "Ho–Mg": 3.22}, "neighbours": {"Ho1": "12 Mg at 3.46 Å and 4 Ho at 3.62 Å", "Ho2": "15 Mg at 3.22 to 3.64 Å and 1 Ho at 3.62 Å", "Mg1": "8 Mg at 2.86 to 3.40 Å and 4 Ho (2 at 3.45, 1 at 3.46 and 1 at 3.56 Å) [distorted icosahedron]", "Mg2": "11 Mg at 2.94 to 3.40 Å and 2 Ho at 3.22 and 3.64 Å"}, "lowest_mixture_of_other_formulas": [{"formula": "HoMg3", "space_group": "Fm-3m", "share_of_atoms": 0.69, "formation_energy_eV_per_atom": -0.083, "structure_is_from": "the Materials Project"}, {"formula": "Mg", "share_of_atoms": 0.31}], "energy_above_that_mixture_meV_per_atom": 4}, "structure": {"cell": {"a": 11.207}, "sites": [["Ho", "2a", 0, 0, 0], ["Ho", "8c", 0.1867, 0.1867, 0.1867], ["Mg", "24g", 0.0901, 0.0901, 0.7188], ["Mg", "24g", 0.1436, 0.1436, 0.4674]], "relaxed_in": "r²SCAN", "before_relaxation": {"source": "a calculated one from the Materials Project", "space_group": "I-43m", "cell": {"a": 11.192}, "sites": [["Ho", "2a", 0, 0, 0], ["Ho", "8c", 0.1856, 0.1856, 0.1856], ["Mg", "24g", 0.0905, 0.0905, 0.7184], ["Mg", "24g", 0.1431, 0.1431, 0.465]]}}, "notes_on_the_results": {"notes": ["The relaxed crystal is itself among the listed phases, one from the Materials Project, and the Materials Project or the COD lists a sample in its space group.", "No moments survive from a start with parallel spins. The first, coarse run had moments, which died in the relaxation."]}, "run_times": {"relaxation_and_ground_state": ["The learned potential PET-OMat, first guess at the structure, which DFT may not use (29 atoms): 10 s on 4 vCPUs (AMD EPYC).", "Our DFT code, r²SCAN single point, 2 runs (29 atoms): 24 s (4×4×4 k-mesh, light settings) and 69 s (3×3×3 k-mesh, spin-polarised) on 4 vCPUs (AMD EPYC).", "Our DFT code, r²SCAN single point, 2 runs (29 atoms): 17 s (5×5×5 k-mesh) and 23 s (4×4×4 k-mesh, spin-polarised, light settings) on 16 vCPUs (AMD EPYC).", "Our DFT code, r²SCAN relaxation, 2 runs (29 atoms, 4×4×4 k-mesh, spin-polarised): 54 s (4 steps) and 85 s (5 steps) on 16 vCPUs (AMD EPYC).", "Our DFT code, r²SCAN single point with band energies (29 atoms, 4×4×4 k-mesh, bands at 32 k-points): 31 s on 16 vCPUs (AMD EPYC).", "Together these used 63 vCPU-minutes."]}}